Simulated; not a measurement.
{"material": "amorphous Ti₀.₈La₀.₂O₁.₁₆N₀.₅ on 4H-SiC", "family": "amorphous insulators on GaN and silicon carbide", "design": {"channel": "4H-SiC", "host": "Ti", "guest": "La", "share": 0.2, "nitrogen": 0.3}, "what": "one periodic stack of amorphous Ti₀.₈La₀.₂O₁.₁₆N₀.₅ and 4H-SiC(0001), with two interfaces", "formula": "La7Ti29C120H24N21O49Si120", "method": "Quenched from the melt with the learned potential PET-MAD, and partly relaxed in r²SCAN with the channel's inner planes held. The barriers use this stack's line-up, HSE06 edges for the channel, and dielectric-dependent PBE0 edges for the vibrating glass. The channel is two mirrored halves, whose backs are capped with hydrogen and face each other across a gap.", "check_against_measurements": {"summary": "Barriers for holes were compared with 18 photoemission values from three groups, mostly of simple oxides on GaN. A change of insulator within one group's values was 0.63 eV off, against 1.03 eV for predicting no change, but among the metal oxides alone it was hardly better than predicting no change. Barriers for electrons failed the same check (1.6 eV off, no better than no change), and oxynitrides, the interface's own dipole and the other properties are unchecked.", "properties": {"barrier for holes": {"bar": "missed, with an error in a change of 0.63 eV, where 0.5 was allowed and predicting no change gives 1.03", "least_change_taken_as_resolved": "0.65 eV"}}, "failed": {"barrier for electrons": "an error in a change of 1.63 eV, against a bar of 0.50 and 1.60 for predicting no change"}}, "known_limit": "Against 12 measured cases on GaN and SiC, ten of this method's conduction edges were within about 0.8 eV, as often high as low. MgO's was about 3 eV too low, and that of an oxide of Al and Ti 1.5 eV too high. So a change in the barrier for electrons between insulators was no better than predicting none.", "caveats": ["By our own rule, a cell is partly crystallised if its cations' strongest Bragg peak is over half a perfect crystal's. Glassy ones have 0.15 to 0.4 of it, and some lie between.", "The hybrid's gaps of these glasses can miss those of real films by about 2 eV either way. Silica's is 9.9 eV against a measured 8.9 (Afanas'ev and Stesmans, 2000), and MgO's barriers on GaN are 2.3 eV for holes and 0.1 for electrons, against a measured 1.2 and 2.8 (Supardan and colleagues, 2019)."], "quench_ps": 13.8, "partly_crystallised": false, "strongest_bragg_peak_of_the_cations": 0.268, "barriers_ev": {"electrons": -0.304, "holes": 0.547}, "r2scan_gap_at_one_k_point_ev": 1.673, "largest_force_left_ev_angstrom": 0.126, "structure_from_learned_potential": {"lattice_angstrom": [[9.228, 5.328, 0.0], [-9.228, 5.328, 0.0], [0.0, 0.0, 43.675]], "sites_fractional": [["Si", 0.9962, 0.5006, 0.6272], ["Si", 0.1667, 0.8403, 0.6273], ["Si", 0.0002, 0.0057, 0.6286], ["Si", 0.1663, 0.3394, 0.6271], ["Si", 0.3311, 0.6694, 0.6267], ["Si", 0.3328, 0.1802, 0.6283], ["Si", 0.5019, 0.5105, 0.6263], ["Si", 0.6676, 0.8435, 0.6286], ["Si", 0.4983, 0.0039, 0.6281], ["Si", 0.6651, 0.3415, 0.6275], ["Si", 0.8333, 0.6733, 0.6271], ["Si", 0.8325, 0.1716, 0.6281], ["C", 0.1642, 0.6706, 0.6135], ["C", 0.3338, 0.0088, 0.6145], ["C", 0.1653, 0.1718, 0.6132], ["C", 0.3331, 0.5056, 0.6122], ["C", 0.4981, 0.8375, 0.6135], ["C", 0.4998, 0.3407, 0.6126], ["C", 0.6687, 0.6766, 0.613], ["C", 0.8341, 0.0062, 0.6135], ["C", 0.6647, 0.1712, 0.614], ["C", 0.833, 0.5055, 0.6129], ["C", 0.0009, 0.8386, 0.6134], ["C", 0.9982, 0.3359, 0.6129], ["Si", 0.1659, 0.6671, 0.5699], ["Si", 0.3336, 0.0019, 0.5703], ["Si", 0.1663, 0.1674, 0.57], ["Si", 0.3333, 0.5009, 0.5695], ["Si", 0.4999, 0.834, 0.57], ["Si", 0.4998, 0.3343, 0.5697], ["Si", 0.6671, 0.6688, 0.5699], ["Si", 0.8336, 0.0011, 0.5702], ["Si", 0.6662, 0.1672, 0.5702], ["Si", 0.8332, 0.5008, 0.5698], ["Si", 0.0001, 0.8341, 0.57], ["Si", 0.9993, 0.3331, 0.5698], ["C", 0.1667, 0.5, 0.5555], ["C", 0.3333, 0.8333, 0.5555], ["C", 0.1667, 1.0, 0.5555], ["C", 0.3333, 0.3333, 0.5555], ["C", 0.5, 0.6667, 0.5555], ["C", 0.5, 0.1667, 0.5555], ["C", 0.6667, 0.5, 0.5555], ["C", 0.8333, 0.8333, 0.5555], ["C", 0.6667, 1.0, 0.5555], ["C", 0.8333, 0.3333, 0.5555], ["C", 0.0, 0.6667, 0.5555], ["C", 0.0, 0.1667, 0.5555], ["Si", 0.1667, 0.5, 0.5122], ["Si", 0.3333, 0.8333, 0.5122], ["Si", 0.1667, 1.0, 0.5122], ["Si", 0.3333, 0.3333, 0.5122], ["Si", 0.5, 0.6667, 0.5122], ["Si", 0.5, 0.1667, 0.5122], ["Si", 0.6667, 0.5, 0.5122], ["Si", 0.8333, 0.8333, 0.5122], ["Si", 0.6667, 1.0, 0.5122], ["Si", 0.8333, 0.3333, 0.5122], ["Si", 0.0, 0.6667, 0.5122], ["Si", 0.0, 0.1667, 0.5122], ["C", 0.1667, 0.6667, 0.4977], ["C", 0.3333, 0.0, 0.4977], ["C", 0.1667, 0.1667, 0.4977], ["C", 0.3333, 0.5, 0.4977], ["C", 0.5, 0.8333, 0.4977], ["C", 0.5, 0.3333, 0.4977], ["C", 0.6667, 0.6667, 0.4977], ["C", 0.8333, 0.0, 0.4977], ["C", 0.6667, 0.1667, 0.4977], ["C", 0.8333, 0.5, 0.4977], ["C", 0.0, 0.8333, 0.4977], ["C", 0.0, 0.3333, 0.4977], ["Si", 0.1667, 0.6667, 0.4545], ["Si", 0.3333, 0.0, 0.4545], ["Si", 0.1667, 0.1667, 0.4545], ["Si", 0.3333, 0.5, 0.4545], ["Si", 0.5, 0.8333, 0.4545], ["Si", 0.5, 0.3333, 0.4545], ["Si", 0.6667, 0.6667, 0.4545], ["Si", 0.8333, 0.0, 0.4545], ["Si", 0.6667, 0.1667, 0.4545], ["Si", 0.8333, 0.5, 0.4545], ["Si", 0.0, 0.8333, 0.4545], ["Si", 0.0, 0.3333, 0.4545], ["C", 1.0, 0.5, 0.4402], ["C", 0.1667, 0.8333, 0.4402], ["C", 0.0, 0.0, 0.4402], ["C", 0.1667, 0.3333, 0.4402], ["C", 0.3333, 0.6667, 0.4402], ["C", 0.3333, 0.1667, 0.4402], ["C", 0.5, 0.5, 0.4402], ["C", 0.6667, 0.8333, 0.4402], ["C", 0.5, 1.0, 0.4402], ["C", 0.6667, 0.3333, 0.4402], ["C", 0.8333, 0.6667, 0.4402], ["C", 0.8333, 0.1667, 0.4402], ["Si", 1.0, 0.5, 0.3969], ["Si", 0.1667, 0.8333, 0.3969], ["Si", 0.0, 0.0, 0.3969], ["Si", 0.1667, 0.3333, 0.3969], ["Si", 0.3333, 0.6667, 0.3969], ["Si", 0.3333, 0.1667, 0.3969], ["Si", 0.5, 0.5, 0.3969], ["Si", 0.6667, 0.8333, 0.3969], ["Si", 0.5, 1.0, 0.3969], ["Si", 0.6667, 0.3333, 0.3969], ["Si", 0.8333, 0.6667, 0.3969], ["Si", 0.8333, 0.1667, 0.3969], ["C", 0.1667, 0.6667, 0.3824], ["C", 0.3333, 0.0, 0.3824], ["C", 0.1667, 0.1667, 0.3824], ["C", 0.3333, 0.5, 0.3824], ["C", 0.5, 0.8333, 0.3824], ["C", 0.5, 0.3333, 0.3824], ["C", 0.6667, 0.6667, 0.3824], ["C", 0.8333, 0.0, 0.3824], ["C", 0.6667, 0.1667, 0.3824], ["C", 0.8333, 0.5, 0.3824], ["C", 0.0, 0.8333, 0.3824], ["C", 0.0, 0.3333, 0.3824], ["H", 0.1667, 0.6667, 0.3579], ["H", 0.3333, 0.0, 0.3579], ["H", 0.1667, 0.1667, 0.3579], ["H", 0.3333, 0.5, 0.3579], ["H", 0.5, 0.8333, 0.3579], ["H", 0.5, 0.3333, 0.3579], ["H", 0.6667, 0.6667, 0.3579], ["H", 0.8333, 0.0, 0.3579], ["H", 0.6667, 0.1667, 0.3579], ["H", 0.8333, 0.5, 0.3579], ["H", 0.0, 0.8333, 0.3579], ["H", 0.0, 0.3333, 0.3579], ["Si", 0.9996, 0.498, 0.9989], ["Si", 0.1674, 0.8346, 0.9991], ["Si", 0.998, 0.9987, 0.0009], ["Si", 0.1551, 0.3246, 0.9975], ["Si", 0.3326, 0.6658, 0.0076], ["Si", 0.3287, 0.1638, 0.9998], ["Si", 0.498, 0.5009, 0.9985], ["Si", 0.6689, 0.8316, 0.0012], ["Si", 0.497, 0.9982, 0.9974], ["Si", 0.6719, 0.3385, 0.999], ["Si", 0.8336, 0.6655, 0.0003], ["Si", 0.8303, 0.1638, 0.9999], ["C", 0.1662, 0.6677, 0.0138], ["C", 0.3327, 0.999, 0.014], ["C", 0.1648, 0.1666, 0.0144], ["C", 0.3272, 0.4946, 0.0128], ["C", 0.5009, 0.8333, 0.014], ["C", 0.4989, 0.3334, 0.0125], ["C", 0.6649, 0.6632, 0.0146], ["C", 0.8321, 0.9993, 0.0153], ["C", 0.6635, 0.1653, 0.013], ["C", 0.8362, 0.5015, 0.0146], ["C", 0.0009, 0.8324, 0.0144], ["C", 0.9967, 0.3317, 0.0141], ["Si", 0.1659, 0.6671, 0.0582], ["Si", 0.3333, 0.0003, 0.0573], ["Si", 0.1661, 0.1667, 0.0575], ["Si", 0.3319, 0.4979, 0.0578], ["Si", 0.5008, 0.8344, 0.0582], ["Si", 0.5002, 0.3335, 0.0568], ["Si", 0.6666, 0.6656, 0.0577], ["Si", 0.8336, 0.0002, 0.058], ["Si", 0.6659, 0.1666, 0.0568], ["Si", 0.8337, 0.4999, 0.0576], ["Si", 0.0005, 0.8334, 0.0576], ["Si", 0.999, 0.3326, 0.0573], ["C", 0.1667, 0.5, 0.0719], ["C", 0.3333, 0.8333, 0.0719], ["C", 0.1667, 1.0, 0.0719], ["C", 0.3333, 0.3333, 0.0719], ["C", 0.5, 0.6667, 0.0719], ["C", 0.5, 0.1667, 0.0719], ["C", 0.6667, 0.5, 0.0719], ["C", 0.8333, 0.8333, 0.0719], ["C", 0.6667, 1.0, 0.0719], ["C", 0.8333, 0.3333, 0.0719], ["C", 0.0, 0.6667, 0.0719], ["C", 0.0, 0.1667, 0.0719], ["Si", 0.1667, 0.5, 0.1153], ["Si", 0.3333, 0.8333, 0.1153], ["Si", 0.1667, 1.0, 0.1153], ["Si", 0.3333, 0.3333, 0.1153], ["Si", 0.5, 0.6667, 0.1153], ["Si", 0.5, 0.1667, 0.1153], ["Si", 0.6667, 0.5, 0.1153], ["Si", 0.8333, 0.8333, 0.1153], ["Si", 0.6667, 1.0, 0.1153], ["Si", 0.8333, 0.3333, 0.1153], ["Si", 0.0, 0.6667, 0.1153], ["Si", 0.0, 0.1667, 0.1153], ["C", 0.1667, 0.6667, 0.1297], ["C", 0.3333, 0.0, 0.1297], ["C", 0.1667, 0.1667, 0.1297], ["C", 0.3333, 0.5, 0.1297], ["C", 0.5, 0.8333, 0.1297], ["C", 0.5, 0.3333, 0.1297], ["C", 0.6667, 0.6667, 0.1297], ["C", 0.8333, 0.0, 0.1297], ["C", 0.6667, 0.1667, 0.1297], ["C", 0.8333, 0.5, 0.1297], ["C", 0.0, 0.8333, 0.1297], ["C", 0.0, 0.3333, 0.1297], ["Si", 0.1667, 0.6667, 0.173], ["Si", 0.3333, 0.0, 0.173], ["Si", 0.1667, 0.1667, 0.173], ["Si", 0.3333, 0.5, 0.173], ["Si", 0.5, 0.8333, 0.173], ["Si", 0.5, 0.3333, 0.173], ["Si", 0.6667, 0.6667, 0.173], ["Si", 0.8333, 0.0, 0.173], ["Si", 0.6667, 0.1667, 0.173], ["Si", 0.8333, 0.5, 0.173], ["Si", 0.0, 0.8333, 0.173], ["Si", 0.0, 0.3333, 0.173], ["C", 1.0, 0.5, 0.1872], ["C", 0.1667, 0.8333, 0.1872], ["C", 0.0, 0.0, 0.1872], ["C", 0.1667, 0.3333, 0.1872], ["C", 0.3333, 0.6667, 0.1872], ["C", 0.3333, 0.1667, 0.1872], ["C", 0.5, 0.5, 0.1872], ["C", 0.6667, 0.8333, 0.1872], ["C", 0.5, 1.0, 0.1872], ["C", 0.6667, 0.3333, 0.1872], ["C", 0.8333, 0.6667, 0.1872], ["C", 0.8333, 0.1667, 0.1872], ["Si", 1.0, 0.5, 0.2306], ["Si", 0.1667, 0.8333, 0.2306], ["Si", 0.0, 0.0, 0.2306], ["Si", 0.1667, 0.3333, 0.2306], ["Si", 0.3333, 0.6667, 0.2306], ["Si", 0.3333, 0.1667, 0.2306], ["Si", 0.5, 0.5, 0.2306], ["Si", 0.6667, 0.8333, 0.2306], ["Si", 0.5, 1.0, 0.2306], ["Si", 0.6667, 0.3333, 0.2306], ["Si", 0.8333, 0.6667, 0.2306], ["Si", 0.8333, 0.1667, 0.2306], ["C", 0.1667, 0.6667, 0.245], ["C", 0.3333, 0.0, 0.245], ["C", 0.1667, 0.1667, 0.245], ["C", 0.3333, 0.5, 0.245], ["C", 0.5, 0.8333, 0.245], ["C", 0.5, 0.3333, 0.245], ["C", 0.6667, 0.6667, 0.245], ["C", 0.8333, 0.0, 0.245], ["C", 0.6667, 0.1667, 0.245], ["C", 0.8333, 0.5, 0.245], ["C", 0.0, 0.8333, 0.245], ["C", 0.0, 0.3333, 0.245], ["H", 0.1667, 0.6667, 0.2695], ["H", 0.3333, 0.0, 0.2695], ["H", 0.1667, 0.1667, 0.2695], ["H", 0.3333, 0.5, 0.2695], ["H", 0.5, 0.8333, 0.2695], ["H", 0.5, 0.3333, 0.2695], ["H", 0.6667, 0.6667, 0.2695], ["H", 0.8333, 0.0, 0.2695], ["H", 0.6667, 0.1667, 0.2695], ["H", 0.8333, 0.5, 0.2695], ["H", 0.0, 0.8333, 0.2695], ["H", 0.0, 0.3333, 0.2695], ["N", 0.8128, 0.5466, 0.8103], ["N", 0.469, 0.7645, 0.9079], ["Ti", 0.1432, 0.0999, 0.767], ["Ti", 0.6784, 0.1312, 0.7573], ["O", 0.1787, 0.8501, 0.6658], ["Ti", 0.8271, 0.3774, 0.8047], ["O", 0.1286, 0.3013, 0.9605], ["O", 0.9948, 0.8409, 0.9143], ["N", 0.0456, 0.983, 0.7999], ["N", 0.4971, 0.509, 0.8003], ["O", 0.6921, 0.3139, 0.7711], ["Ti", 0.6661, 0.0183, 0.6909], ["O", 0.6776, 0.0462, 0.8583], ["N", 0.6727, 0.3634, 0.6666], ["Ti", 0.6715, 0.5191, 0.6879], ["O", 0.013, 0.5102, 0.9623], ["O", 0.6676, 0.8733, 0.6655], ["N", 0.6755, 0.1887, 0.7142], ["O", 0.2911, 0.4843, 0.7161], ["N", 0.285, 0.5368, 0.8234], ["Ti", 0.0194, 0.3367, 0.7594], ["La", 0.9131, 0.5621, 0.9233], ["O", 0.7207, 0.3353, 0.8922], ["Ti", 0.7525, 0.8702, 0.749], ["Ti", 0.9688, 0.1664, 0.9347], ["O", 0.9128, 0.3098, 0.8376], ["N", 0.8318, 0.9693, 0.9101], ["O", 0.1319, 0.1313, 0.9106], ["La", 0.6116, 0.4442, 0.8553], ["N", 0.0934, 0.8949, 0.8558], ["Ti", 0.4706, 0.5507, 0.9207], ["N", 0.3195, 0.9815, 0.9081], ["O", 0.3786, 0.9108, 0.7236], ["O", 0.8364, 0.6726, 0.9627], ["O", 0.828, 0.6747, 0.6648], ["Ti", 0.522, 0.0495, 0.8319], ["Ti", 0.1904, 0.0731, 0.8302], ["O", 0.2108, 0.0499, 0.7324], ["O", 0.6789, 0.8283, 0.9644], ["O", 0.9308, 0.2577, 0.9022], ["Ti", 0.8184, 0.3575, 0.6951], ["O", 0.2088, 0.8061, 0.7837], ["Ti", 0.3056, 0.3791, 0.8082], ["La", 0.8617, 0.0414, 0.8185], ["O", 0.8564, 0.6093, 0.8708], ["N", 0.8507, 0.1882, 0.7763], ["Ti", 0.2848, 0.7915, 0.6903], ["Ti", 0.6569, 0.8244, 0.887], ["Ti", 0.3473, 0.8472, 0.9311], ["Ti", 0.1852, 0.6264, 0.8032], ["Ti", 0.9532, 0.6965, 0.8379], ["O", 0.8207, 0.8631, 0.8558], ["Ti", 0.355, 0.3946, 0.6887], ["Ti", 0.1486, 0.9929, 0.9384], ["Ti", 0.2658, 0.3054, 0.8861], ["O", 0.6839, 0.8131, 0.7889], ["Ti", 0.9776, 0.9618, 0.8816], ["N", 0.0259, 0.4825, 0.7825], ["La", 0.9964, 0.864, 0.7046], ["O", 0.507, 0.396, 0.7166], ["O", 0.0683, 0.1273, 0.8537], ["O", 0.3174, 0.6684, 0.6649], ["O", 0.172, 0.8355, 0.9607], ["O", 0.3317, 0.3054, 0.8454], ["O", 0.945, 0.9994, 0.7433], ["N", 0.1819, 0.3604, 0.6657], ["N", 0.9956, 0.9934, 0.9616], ["O", 0.4925, 0.9934, 0.6668], ["O", 0.4822, 0.5103, 0.9615], ["La", 0.5225, 0.2069, 0.928], ["O", 0.8051, 0.5002, 0.7158], ["O", 0.6907, 0.3589, 0.9621], ["O", 0.6518, 0.2551, 0.8333], ["N", 0.6547, 0.952, 0.7313], ["O", 0.3043, 0.1897, 0.7934], ["O", 0.0981, 0.6543, 0.8375], ["O", 0.148, 0.6553, 0.7107], ["O", 0.8182, 0.1723, 0.666], ["O", 0.3807, 0.7068, 0.7782], ["O", 0.3887, 0.8439, 0.8476], ["O", 0.5362, 0.7011, 0.8525], ["O", 0.3355, 0.207, 0.6657], ["Ti", 0.3384, 0.659, 0.8756], ["Ti", 0.4921, 0.6747, 0.8108], ["N", 0.2835, 0.481, 0.8951], ["O", 0.3664, 0.0661, 0.8447], ["O", 0.8361, 0.1567, 0.9625], ["N", 0.6687, 0.6779, 0.9083], ["Ti", 0.2529, 0.8792, 0.8702], ["La", 0.4378, 0.1509, 0.7065], ["La", 0.6705, 0.5177, 0.7638], ["O", 0.7439, 0.7174, 0.7273], ["O", 0.985, 0.3543, 0.7174], ["O", 0.0013, 0.9974, 0.6653], ["N", 0.5106, 0.5221, 0.6654], ["Ti", 0.377, 0.8669, 0.766], ["O", 0.9896, 0.4821, 0.6646], ["O", 0.1561, 0.2914, 0.774], ["N", 0.4788, 0.9764, 0.9587], ["Ti", 0.8025, 0.2415, 0.8713], ["Ti", 0.1467, 0.478, 0.6928], ["Ti", 0.8135, 0.8222, 0.939], ["N", 0.528, 0.0191, 0.789], ["N", 0.4489, 0.3722, 0.9026], ["O", 0.3112, 0.1448, 0.9622], ["O", 0.2009, 0.7059, 0.8952]]}, "structure_after_r2scan": {"lattice_angstrom": [[9.228, 5.328, 0.0], [-9.228, 5.328, 0.0], [0.0, 0.0, 43.675]], "sites_fractional": [["Si", 0.9967, 0.4978, 0.6274], ["Si", 0.1676, 0.837, 0.6274], ["Si", 0.9997, 0.0021, 0.6286], ["Si", 0.1666, 0.336, 0.627], ["Si", 0.3316, 0.6664, 0.6265], ["Si", 0.3322, 0.1762, 0.6281], ["Si", 0.502, 0.5067, 0.6265], ["Si", 0.6674, 0.8397, 0.6282], ["Si", 0.4986, 0.0007, 0.6279], ["Si", 0.6649, 0.3373, 0.6276], ["Si", 0.8328, 0.6689, 0.6269], ["Si", 0.8323, 0.1683, 0.6279], ["C", 0.1647, 0.6679, 0.6136], ["C", 0.3339, 0.0059, 0.6145], ["C", 0.1649, 0.1683, 0.6131], ["C", 0.3336, 0.503, 0.6123], ["C", 0.4981, 0.8345, 0.6134], ["C", 0.4997, 0.3374, 0.6127], ["C", 0.6685, 0.6734, 0.6131], ["C", 0.8341, 0.0034, 0.6135], ["C", 0.6647, 0.1681, 0.6138], ["C", 0.8331, 0.502, 0.6129], ["C", 0.0009, 0.8352, 0.6136], ["C", 0.9984, 0.3334, 0.6129], ["Si", 0.1658, 0.6666, 0.57], ["Si", 0.3336, 0.0015, 0.5703], ["Si", 0.1661, 0.1668, 0.5701], ["Si", 0.3335, 0.5005, 0.5695], ["Si", 0.4998, 0.8334, 0.57], ["Si", 0.4999, 0.3338, 0.5698], ["Si", 0.667, 0.6681, 0.5699], ["Si", 0.8338, 0.0007, 0.5702], ["Si", 0.6661, 0.1668, 0.5702], ["Si", 0.8332, 0.5001, 0.5699], ["Si", 0.0002, 0.8335, 0.5701], ["Si", 0.9994, 0.3327, 0.5699], ["C", 0.1667, 0.5, 0.5555], ["C", 0.3333, 0.8333, 0.5555], ["C", 0.1667, 1.0, 0.5555], ["C", 0.3333, 0.3333, 0.5555], ["C", 0.5, 0.6667, 0.5555], ["C", 0.5, 0.1667, 0.5555], ["C", 0.6667, 0.5, 0.5555], ["C", 0.8333, 0.8333, 0.5555], ["C", 0.6667, 1.0, 0.5555], ["C", 0.8333, 0.3333, 0.5555], ["C", 0.0, 0.6667, 0.5555], ["C", 0.0, 0.1667, 0.5555], ["Si", 0.1667, 0.5, 0.5122], ["Si", 0.3333, 0.8333, 0.5122], ["Si", 0.1667, 1.0, 0.5122], ["Si", 0.3333, 0.3333, 0.5122], ["Si", 0.5, 0.6667, 0.5122], ["Si", 0.5, 0.1667, 0.5122], ["Si", 0.6667, 0.5, 0.5122], ["Si", 0.8333, 0.8333, 0.5122], ["Si", 0.6667, 1.0, 0.5122], ["Si", 0.8333, 0.3333, 0.5122], ["Si", 0.0, 0.6667, 0.5122], ["Si", 0.0, 0.1667, 0.5122], ["C", 0.1667, 0.6667, 0.4977], ["C", 0.3333, 0.0, 0.4977], ["C", 0.1667, 0.1667, 0.4977], ["C", 0.3333, 0.5, 0.4977], ["C", 0.5, 0.8333, 0.4977], ["C", 0.5, 0.3333, 0.4977], ["C", 0.6667, 0.6667, 0.4977], ["C", 0.8333, 0.0, 0.4977], ["C", 0.6667, 0.1667, 0.4977], ["C", 0.8333, 0.5, 0.4977], ["C", 0.0, 0.8333, 0.4977], ["C", 0.0, 0.3333, 0.4977], ["Si", 0.1667, 0.6667, 0.4545], ["Si", 0.3333, 0.0, 0.4545], ["Si", 0.1667, 0.1667, 0.4545], ["Si", 0.3333, 0.5, 0.4545], ["Si", 0.5, 0.8333, 0.4545], ["Si", 0.5, 0.3333, 0.4545], ["Si", 0.6667, 0.6667, 0.4545], ["Si", 0.8333, 0.0, 0.4545], ["Si", 0.6667, 0.1667, 0.4545], ["Si", 0.8333, 0.5, 0.4545], ["Si", 0.0, 0.8333, 0.4545], ["Si", 0.0, 0.3333, 0.4545], ["C", 1.0, 0.5, 0.4402], ["C", 0.1667, 0.8333, 0.4402], ["C", 0.0, 0.0, 0.4402], ["C", 0.1667, 0.3333, 0.4402], ["C", 0.3333, 0.6667, 0.4402], ["C", 0.3333, 0.1667, 0.4402], ["C", 0.5, 0.5, 0.4402], ["C", 0.6667, 0.8333, 0.4402], ["C", 0.5, 1.0, 0.4402], ["C", 0.6667, 0.3333, 0.4402], ["C", 0.8333, 0.6667, 0.4402], ["C", 0.8333, 0.1667, 0.4402], ["Si", 1.0, 0.5, 0.3969], ["Si", 0.1667, 0.8333, 0.3969], ["Si", 0.0, 0.0, 0.3969], ["Si", 0.1667, 0.3333, 0.3969], ["Si", 0.3333, 0.6667, 0.3969], ["Si", 0.3333, 0.1667, 0.3969], ["Si", 0.5, 0.5, 0.3969], ["Si", 0.6667, 0.8333, 0.3969], ["Si", 0.5, 1.0, 0.3969], ["Si", 0.6667, 0.3333, 0.3969], ["Si", 0.8333, 0.6667, 0.3969], ["Si", 0.8333, 0.1667, 0.3969], ["C", 0.1667, 0.6667, 0.3824], ["C", 0.3333, 0.0, 0.3824], ["C", 0.1667, 0.1667, 0.3824], ["C", 0.3333, 0.5, 0.3824], ["C", 0.5, 0.8333, 0.3824], ["C", 0.5, 0.3333, 0.3824], ["C", 0.6667, 0.6667, 0.3824], ["C", 0.8333, 0.0, 0.3824], ["C", 0.6667, 0.1667, 0.3824], ["C", 0.8333, 0.5, 0.3824], ["C", 0.0, 0.8333, 0.3824], ["C", 0.0, 0.3333, 0.3824], ["H", 0.1667, 0.6667, 0.3579], ["H", 0.3333, 0.0, 0.3579], ["H", 0.1667, 0.1667, 0.3579], ["H", 0.3333, 0.5, 0.3579], ["H", 0.5, 0.8333, 0.3579], ["H", 0.5, 0.3333, 0.3579], ["H", 0.6667, 0.6667, 0.3579], ["H", 0.8333, 0.0, 0.3579], ["H", 0.6667, 0.1667, 0.3579], ["H", 0.8333, 0.5, 0.3579], ["H", 0.0, 0.8333, 0.3579], ["H", 0.0, 0.3333, 0.3579], ["Si", 0.0011, 0.496, 0.999], ["Si", 0.1689, 0.832, 0.9995], ["Si", 0.9995, 0.9964, 0.0006], ["Si", 0.157, 0.3224, 0.9975], ["Si", 0.334, 0.6636, 0.0078], ["Si", 0.3304, 0.1609, 0.9995], ["Si", 0.4992, 0.498, 0.9985], ["Si", 0.6708, 0.8292, 0.001], ["Si", 0.4978, 0.9946, 0.9979], ["Si", 0.6726, 0.3358, 0.999], ["Si", 0.8342, 0.6626, 0.0004], ["Si", 0.8322, 0.1616, 0.9995], ["C", 0.1675, 0.6652, 0.0143], ["C", 0.3337, 0.9969, 0.0143], ["C", 0.1667, 0.1645, 0.0143], ["C", 0.3285, 0.4928, 0.0128], ["C", 0.5026, 0.8307, 0.0143], ["C", 0.4998, 0.3309, 0.0126], ["C", 0.6656, 0.6609, 0.0147], ["C", 0.8335, 0.9976, 0.0152], ["C", 0.6653, 0.1632, 0.0129], ["C", 0.8369, 0.499, 0.0147], ["C", 0.0016, 0.83, 0.0144], ["C", 0.998, 0.3295, 0.014], ["Si", 0.1661, 0.6667, 0.0583], ["Si", 0.3334, 0.9999, 0.0573], ["Si", 0.1662, 0.1662, 0.0573], ["Si", 0.3319, 0.4977, 0.0578], ["Si", 0.501, 0.8338, 0.0583], ["Si", 0.5003, 0.333, 0.0567], ["Si", 0.6668, 0.6651, 0.0575], ["Si", 0.8339, 0.9998, 0.0577], ["Si", 0.6662, 0.1662, 0.0567], ["Si", 0.8337, 0.4994, 0.0575], ["Si", 0.0006, 0.8332, 0.0575], ["Si", 0.999, 0.332, 0.0571], ["C", 0.1667, 0.5, 0.0719], ["C", 0.3333, 0.8333, 0.0719], ["C", 0.1667, 1.0, 0.0719], ["C", 0.3333, 0.3333, 0.0719], ["C", 0.5, 0.6667, 0.0719], ["C", 0.5, 0.1667, 0.0719], ["C", 0.6667, 0.5, 0.0719], ["C", 0.8333, 0.8333, 0.0719], ["C", 0.6667, 1.0, 0.0719], ["C", 0.8333, 0.3333, 0.0719], ["C", 0.0, 0.6667, 0.0719], ["C", 0.0, 0.1667, 0.0719], ["Si", 0.1667, 0.5, 0.1153], ["Si", 0.3333, 0.8333, 0.1153], ["Si", 0.1667, 1.0, 0.1153], ["Si", 0.3333, 0.3333, 0.1153], ["Si", 0.5, 0.6667, 0.1153], ["Si", 0.5, 0.1667, 0.1153], ["Si", 0.6667, 0.5, 0.1153], ["Si", 0.8333, 0.8333, 0.1153], ["Si", 0.6667, 1.0, 0.1153], ["Si", 0.8333, 0.3333, 0.1153], ["Si", 0.0, 0.6667, 0.1153], ["Si", 0.0, 0.1667, 0.1153], ["C", 0.1667, 0.6667, 0.1297], ["C", 0.3333, 0.0, 0.1297], ["C", 0.1667, 0.1667, 0.1297], ["C", 0.3333, 0.5, 0.1297], ["C", 0.5, 0.8333, 0.1297], ["C", 0.5, 0.3333, 0.1297], ["C", 0.6667, 0.6667, 0.1297], ["C", 0.8333, 0.0, 0.1297], ["C", 0.6667, 0.1667, 0.1297], ["C", 0.8333, 0.5, 0.1297], ["C", 0.0, 0.8333, 0.1297], ["C", 0.0, 0.3333, 0.1297], ["Si", 0.1667, 0.6667, 0.173], ["Si", 0.3333, 0.0, 0.173], ["Si", 0.1667, 0.1667, 0.173], ["Si", 0.3333, 0.5, 0.173], ["Si", 0.5, 0.8333, 0.173], ["Si", 0.5, 0.3333, 0.173], ["Si", 0.6667, 0.6667, 0.173], ["Si", 0.8333, 0.0, 0.173], ["Si", 0.6667, 0.1667, 0.173], ["Si", 0.8333, 0.5, 0.173], ["Si", 0.0, 0.8333, 0.173], ["Si", 0.0, 0.3333, 0.173], ["C", 1.0, 0.5, 0.1872], ["C", 0.1667, 0.8333, 0.1872], ["C", 0.0, 0.0, 0.1872], ["C", 0.1667, 0.3333, 0.1872], ["C", 0.3333, 0.6667, 0.1872], ["C", 0.3333, 0.1667, 0.1872], ["C", 0.5, 0.5, 0.1872], ["C", 0.6667, 0.8333, 0.1872], ["C", 0.5, 1.0, 0.1872], ["C", 0.6667, 0.3333, 0.1872], ["C", 0.8333, 0.6667, 0.1872], ["C", 0.8333, 0.1667, 0.1872], ["Si", 1.0, 0.5, 0.2306], ["Si", 0.1667, 0.8333, 0.2306], ["Si", 0.0, 0.0, 0.2306], ["Si", 0.1667, 0.3333, 0.2306], ["Si", 0.3333, 0.6667, 0.2306], ["Si", 0.3333, 0.1667, 0.2306], ["Si", 0.5, 0.5, 0.2306], ["Si", 0.6667, 0.8333, 0.2306], ["Si", 0.5, 1.0, 0.2306], ["Si", 0.6667, 0.3333, 0.2306], ["Si", 0.8333, 0.6667, 0.2306], ["Si", 0.8333, 0.1667, 0.2306], ["C", 0.1667, 0.6667, 0.245], ["C", 0.3333, 0.0, 0.245], ["C", 0.1667, 0.1667, 0.245], ["C", 0.3333, 0.5, 0.245], ["C", 0.5, 0.8333, 0.245], ["C", 0.5, 0.3333, 0.245], ["C", 0.6667, 0.6667, 0.245], ["C", 0.8333, 0.0, 0.245], ["C", 0.6667, 0.1667, 0.245], ["C", 0.8333, 0.5, 0.245], ["C", 0.0, 0.8333, 0.245], ["C", 0.0, 0.3333, 0.245], ["H", 0.1667, 0.6667, 0.2695], ["H", 0.3333, 0.0, 0.2695], ["H", 0.1667, 0.1667, 0.2695], ["H", 0.3333, 0.5, 0.2695], ["H", 0.5, 0.8333, 0.2695], ["H", 0.5, 0.3333, 0.2695], ["H", 0.6667, 0.6667, 0.2695], ["H", 0.8333, 0.0, 0.2695], ["H", 0.6667, 0.1667, 0.2695], ["H", 0.8333, 0.5, 0.2695], ["H", 0.0, 0.8333, 0.2695], ["H", 0.0, 0.3333, 0.2695], ["N", 0.8243, 0.5253, 0.8105], ["N", 0.4759, 0.7557, 0.9085], ["Ti", 0.1461, 0.074, 0.7659], ["Ti", 0.6843, 0.114, 0.7567], ["O", 0.181, 0.8436, 0.666], ["Ti", 0.8363, 0.3555, 0.8036], ["O", 0.1327, 0.2984, 0.9605], ["O", 0.9975, 0.8309, 0.9151], ["N", 0.0481, 0.959, 0.7997], ["N", 0.5107, 0.4854, 0.8011], ["O", 0.6967, 0.2954, 0.7718], ["Ti", 0.6674, 0.0089, 0.6904], ["O", 0.6835, 0.0255, 0.8587], ["N", 0.6706, 0.3525, 0.6671], ["Ti", 0.6708, 0.511, 0.6884], ["O", 0.0177, 0.5096, 0.9625], ["O", 0.667, 0.8646, 0.6653], ["N", 0.6771, 0.1773, 0.7147], ["O", 0.2883, 0.4729, 0.7166], ["N", 0.2907, 0.5083, 0.8196], ["Ti", 0.0277, 0.3179, 0.7577], ["La", 0.9084, 0.5529, 0.9237], ["O", 0.7271, 0.3168, 0.8921], ["Ti", 0.7504, 0.846, 0.7473], ["Ti", 0.9757, 0.1599, 0.9353], ["O", 0.9179, 0.2883, 0.837], ["N", 0.8361, 0.959, 0.9091], ["O", 0.1383, 0.1212, 0.9099], ["La", 0.6184, 0.421, 0.853], ["N", 0.0968, 0.8742, 0.8558], ["Ti", 0.4799, 0.5356, 0.92], ["N", 0.3216, 0.9721, 0.9088], ["O", 0.3932, 0.9031, 0.7237], ["O", 0.837, 0.6667, 0.963], ["O", 0.8249, 0.664, 0.6646], ["Ti", 0.5267, 0.0278, 0.8318], ["Ti", 0.1925, 0.0508, 0.8291], ["O", 0.2107, 0.0247, 0.7312], ["O", 0.6834, 0.8255, 0.9643], ["O", 0.9404, 0.2446, 0.9017], ["Ti", 0.8171, 0.3444, 0.6942], ["O", 0.2177, 0.7875, 0.7853], ["Ti", 0.3155, 0.3538, 0.8057], ["La", 0.864, 0.0181, 0.8169], ["O", 0.862, 0.5919, 0.8707], ["N", 0.8588, 0.1733, 0.7754], ["Ti", 0.2907, 0.7867, 0.6904], ["Ti", 0.6646, 0.8138, 0.8863], ["Ti", 0.3428, 0.8397, 0.9325], ["Ti", 0.1914, 0.6036, 0.8024], ["Ti", 0.9653, 0.672, 0.8377], ["O", 0.8225, 0.8444, 0.8557], ["Ti", 0.3542, 0.3845, 0.6887], ["Ti", 0.1517, 0.9899, 0.938], ["Ti", 0.2768, 0.2928, 0.885], ["O", 0.6891, 0.7875, 0.7874], ["Ti", 0.9805, 0.9445, 0.8804], ["N", 0.0335, 0.4629, 0.7812], ["La", 0.9955, 0.8497, 0.702], ["O", 0.5059, 0.385, 0.7171], ["O", 0.0694, 0.1041, 0.8524], ["O", 0.3189, 0.6624, 0.6649], ["O", 0.1748, 0.8304, 0.9613], ["O", 0.3349, 0.2832, 0.8442], ["O", 0.9441, 0.971, 0.7439], ["N", 0.1838, 0.3546, 0.6658], ["N", 0.999, 0.9903, 0.9613], ["O", 0.4934, 0.9885, 0.6666], ["O", 0.4833, 0.5028, 0.9616], ["La", 0.5312, 0.1943, 0.9278], ["O", 0.8064, 0.487, 0.7157], ["O", 0.6904, 0.3531, 0.9622], ["O", 0.6577, 0.232, 0.8332], ["N", 0.6637, 0.9418, 0.7305], ["O", 0.3082, 0.1627, 0.7922], ["O", 0.1114, 0.6319, 0.8384], ["O", 0.1562, 0.6521, 0.7118], ["O", 0.818, 0.168, 0.6659], ["O", 0.3908, 0.69, 0.7778], ["O", 0.3933, 0.828, 0.8491], ["O", 0.5361, 0.6874, 0.852], ["O", 0.3338, 0.2008, 0.6657], ["Ti", 0.3471, 0.6538, 0.8781], ["Ti", 0.4964, 0.6491, 0.8102], ["N", 0.2968, 0.4691, 0.8944], ["O", 0.3708, 0.0473, 0.8446], ["O", 0.8396, 0.153, 0.962], ["N", 0.677, 0.6684, 0.9087], ["Ti", 0.2591, 0.8674, 0.8704], ["La", 0.4406, 0.1417, 0.7053], ["La", 0.6855, 0.5051, 0.7634], ["O", 0.7406, 0.6947, 0.7247], ["O", 0.9876, 0.3469, 0.7169], ["O", 0.9997, 0.9931, 0.6654], ["N", 0.5106, 0.5136, 0.6658], ["Ti", 0.3826, 0.848, 0.7658], ["O", 0.9919, 0.4794, 0.6649], ["O", 0.1633, 0.2662, 0.771], ["N", 0.4774, 0.968, 0.9594], ["Ti", 0.8091, 0.2222, 0.8709], ["Ti", 0.149, 0.473, 0.6927], ["Ti", 0.8168, 0.817, 0.9388], ["N", 0.5364, 0.9981, 0.7891], ["N", 0.458, 0.3567, 0.9019], ["O", 0.3148, 0.1398, 0.962], ["O", 0.2069, 0.6975, 0.8971]]}, "definitions": "The barrier for holes is the channel's valence edge less the insulator's, and that for electrons is the insulator's conduction edge less the channel's. By our own rule, the glass's valence edge passes over one filled level for every 20 anions, which in oxides usually puts it 0.2 to 0.7 eV under the highest, and with nitrogen can put it further. Its conduction edge passes over up to as many empty levels that are spread over fewer than ten atoms.", "run_times": ["r²SCAN and HSE06 on the channel's crystal (8 atoms): 8 s on 16 vCPUs (Intel Xeon).", "melt, quench and vibrations of the glass with PET-MAD, 6 runs (106 atoms): 1,909 to 2,407 s each on 4 vCPUs (AMD EPYC).", "r²SCAN relaxation of the glass in the DFT code, 6 runs (106 atoms): 235 to 516 s each on 16 vCPUs (Intel Xeon).", "levels of the glass in the DFT code, once with HSE06 and twice with dielectric-dependent PBE0, 6 runs (106 atoms): 473 to 537 s each on 16 vCPUs (Intel Xeon).", "melt and quench of the insulator on the channel with PET-MAD, 10 runs (274 atoms): 665 to 1,667 s each on 16 vCPUs (AMD EPYC, Intel Xeon).", "r²SCAN relaxation of the stack in the DFT code, 10 runs (370 atoms): 268 to 507 s each on 16 vCPUs (Intel Xeon)."]}